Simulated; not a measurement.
{"formula": "VWMoRu", "space_group": "F-43m", "property": "magnetic ground state among collinear orders", "method": {"name": "r²SCAN", "program": "dft", "known_error": "On metals of V to Ni other than oxides and halides in our tests, it told rightly whether a magnet has a net moment or is an antiferromagnet in 82 of 96, made strong magnets' net moments 14% too large on average, and gave moments to 13 of 22 that have no magnetic order. Its competing phases and elements may have used any of our builds. Put on one zero, their energies agreed within 0.13 meV per atom in nine of ten, but about one magnetic run in fifty ended in another state."}, "notes": ["The moments are spins alone, and a site's is that within a sphere whose radius is about 0.4 of its atom's shortest bond.", "The values with spin–orbit coupling rest on a further run, with no atom moved and the spins started along c. All the others leave it out.", "The polarisation is averaged over about 0.1 eV.", "Moments that are too large can reverse the polarisation's sign, as they do in iron.", "In our tests r²SCAN made most magnetic metals' net moments too large, a few by over half. A weak moment can be several times too large, and even a large one may not be real."], "caution": "Some of these results are doubtful; see the notes after them.", "values": {"magnetic_order": "ferromagnetic", "kind_of_order_is_decided_in_this_method": true, "net_moment_μB_per_formula_unit": 0.5, "magnetisation_T": 0.1, "site_moments_μB": {"V": 0.55, "W": 0.08, "Mo": -0.14, "Ru": -0.03}, "spin_polarisation_at_fermi_level_percent": 37, "with_spin_orbit": {"sizes_of_spin_moments_μB": {"V": 0.56}, "net_spin_moment_μB_per_formula_unit": 0.51}, "without_it_on_the_same_k_points": {"sizes_of_spin_moments_μB": {"V": 0.57}, "net_spin_moment_μB_per_formula_unit": 0.52}, "list_of_orders": [{"order": "parallel spins", "energy_meV_per_magnetic_atom": 0}, {"order": "no moments", "energy_meV_per_magnetic_atom": 6.7}]}, "structure": {"cell": {"a": 6.161}, "sites": [["V", "4a", 0, 0, 0], ["W", "4b", 0.5, 0.5, 0.5], ["Mo", "4c", 0.25, 0.25, 0.25], ["Ru", "4d", 0.75, 0.75, 0.75]], "relaxed_in": "r²SCAN", "starting_structure": "a calculated one from the Alexandria database"}, "ground_state": {"method": "r²SCAN", "program": "dft", "energy_above_hull_meV_per_atom": 90}, "notes_on_the_results": {"notes": ["By their coarse meshes of k-points, the list's energies can be several meV off.", "DFT often gives a metal weak moments that the real one lacks, so this one's may not be real.", "This is the lowest state found from five collinear starts. The list's distances and energies, per V, are from rougher runs with fewer k-points, on the structure relaxed from parallel spins. With the two compared states relaxed and with the full k-points, the best other state lies 6.2 meV per V higher."]}}